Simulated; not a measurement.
{"material": "A free film of monoclinic (P2₁/c) ZrO2 with (-111) faces, 6 layers of cations thick, at its crystal's own lattice, bare, doped with 1 × (1 Ba for Zr and 1 O vacancy) in the cell", "series": ["A free film of monoclinic (P2₁/c) ZrO2 with (-111) faces, 6 layers of cations thick, at its crystal's own lattice, bare, doped with 1 × (a dopant's neutral group) in the cell. What changes is the dopant.", "A free film of a compound in the phase monoclinic (P2₁/c) with (-111) faces, 6 layers of cations thick, at its crystal's own lattice, bare, doped with 1 × (1 Ba for the host's cation and 1 O vacancy) in the cell. What changes is the compound.", "A free film of ZrO2, 6 layers of cations thick, with 4 in each, at its crystal's own lattice, doped with 1 × (1 Ba for Zr and 1 O vacancy) in the cell. What changes is the phase and its face."], "method": "Plane-wave PAW DFT in VASP 6.6.1, with static nuclei and a 600 eV cutoff, on a neutral periodic film of Zr23BaO47 with 14 Å of vacuum and a dipole correction. It was cut from the crystal's r²SCAN+rVV10 structure (indexed on a cell of 5.130, 5.234 and 5.291 Å at 90.0°, 99.1° and 90.0°), with a face of 6.760 × 7.328 Å at 63.6°. Energies are on a 1×2 k-mesh that is shifted off Γ. Levels are on a 2×2 one with Γ, which can miss a band's edge, and so are HSE06's energies, as differences from r²SCAN+rVV10's. One-shot HSE06 is HSE06's energy and levels on r²SCAN+rVV10's orbitals, without self-consistency. There is no vibrational energy, substrate or electrode. The cell has 24 cation sites, 4 in each layer, so the dopants aren't dilute. At each depth the learned potential PET-MAD, with an electrostatic term of ours, searched their sites and surroundings, from the undoped film's r²SCAN+rVV10 structure. The dopants stay in the named layers of cations, or for an anion beside them, and anything that only balances their charge may lie about a layer further. The middle is only 2 layers under a face's, so it isn't the bulk. It is both central layers, which dopants may share, so the sign of the vacuum's step there can depend on which the search took. r²SCAN+rVV10 relaxed the lowest few, with every atom free and steps from PET-MAD, and the other functionals' values are single points on the lowest that keeps the phase, or failing that the lowest. For the solution energy the undoped film takes up 1 cation of rock-salt BaO and gives off 1 cation of monoclinic ZrO2. By our own mark, a doped film keeps its phase if the bonds of the half of its cations that lie furthest from the dopants are, as vectors, within 0.16 Å of the undoped film's on average.", "known_errors": ["r²SCAN+rVV10's segregation energies, against 4 estimated from annealed surfaces (Y in ZrO2 and Al2O3, Ca in MgO and Mg in Al2O3): 143% off on average (our mark is 50%), and 3 are too large in size; 4 of 4 have the right sign. This missed our marks. Their trends across dopants, and the solution energies, are unchecked.", "The crystals' ionisation energies in HSE06, one-shot or self-consistent, against 9 from photoemission on oxides and GaN: 7% off on average (our mark is 10%), and 3 are too large in size; the changes between them are 71% off (mark 50%), and 24 of 27 go the right way. This missed our marks.", "A search with twice the effort, from another seed, found a lower form, by over 0.05 eV a cell, in 3 of 35 of the dopants' depths that keep their phase. The largest gain was 1.05 eV a cell, or 70% of their mean solution energy.", "In PBEsol, Quantum ESPRESSO's energies for each area differ from VASP's by 1.1% on average, in 82 of our bare films.", "On average over the 319 of our bare ZrO2 films that had both, one-shot HSE06 differs from self-consistent HSE06 by 0.2% in the energy for each area, +0.05 eV (+0.6%) in the ionisation energy and +0.12 eV (+2.4%) in the gap.", "A dopant's own empty level may be further off. One-shot gaps are wider than self-consistent ones by 10% in TiO2, 32% in CeO2, and within 5% of them in our other compounds that had both.", "A doped film often has several nearly tied forms, and which is lowest can change the vacuum's step by 1 eV, or as much as its whole size."], "thickness_at_the_crystal's_density_nm": 1.9, "segregation_energy_eV_per_Ba": {"about": "The film's energy with the dopants there, over that with them in its middle.", "in the top layer": {"r²SCAN+rVV10": -2.892, "r²SCAN": -2.892, "PBEsol": -2.743, "LDA": -2.81, "one-shot HSE06": -2.975, "methods_agree_on_the_sign": "yes"}, "in the second layer": {"r²SCAN+rVV10": -0.346, "r²SCAN": -0.306, "PBEsol": -0.308, "LDA": -0.327, "one-shot HSE06": -0.27, "methods_agree_on_the_sign": "yes"}}, "about_the_edges": "Against the vacuum beside each face. The film's own edges are its last filled and first empty levels, wherever in the film they lie.", "the_undoped_film's_own_edges_eV": {"r²SCAN+rVV10": {"top": {"ionisation_energy": 6.85, "electron_affinity": 2.96}, "bottom": {"ionisation_energy": 6.85, "electron_affinity": 2.95}, "gap": 3.89}, "one-shot HSE06": {"top": {"ionisation_energy": 7.6, "electron_affinity": 2.52}, "bottom": {"ionisation_energy": 7.59, "electron_affinity": 2.52}, "gap": 5.08}}, "about_the_sites": "Coordinations are Hoppe's effective ones, with their weighted bond lengths, and charges are Bader's. A vacancy's place is the undoped film's O site that is left over when the others are paired with the doped film's anions. Those often move so that two or more sites share the vacancy, and another of them, a few Å away, could then as well have been given.", "with_the_dopants": {"in the top layer": {"search": "PET-MAD relaxed 575 starts, of which 0 left the phase, and r²SCAN+rVV10 relaxed 1. Of PET-MAD's starts, 3 came from the forms that like dopants or hosts take.", "r²SCAN+rVV10_change_in_the_bonds_far_from_them_A": 0.0, "that_change_in_each_layer_from_the_top_A": [0.54, 0.08, 0.02, 0.0, 0.0, 0.01], "solution_energy_eV_per_Ba": {"r²SCAN+rVV10": -1.103, "r²SCAN": -1.089, "PBEsol": -1.136, "LDA": -1.238, "one-shot HSE06": -1.161, "methods_agree_on_the_sign": "yes"}, "change_from_the_undoped_film_in_the_top's_vacuum_over_the_bottom's_eV": {"r²SCAN+rVV10": -1.75, "r²SCAN": -1.76, "PBEsol": -1.7, "LDA": -1.71}, "the_film's_own_edges_eV": {"r²SCAN+rVV10": {"top": {"ionisation_energy": 5.1, "electron_affinity": 1.2}, "bottom": {"ionisation_energy": 6.85, "electron_affinity": 2.96}, "gap": 3.9}, "one-shot HSE06": {"top": {"ionisation_energy": 5.85, "electron_affinity": 0.77}, "bottom": {"ionisation_energy": 7.6, "electron_affinity": 2.52}, "gap": 5.08}}, "r²SCAN+rVV10_sites": [{"what": "Ba", "depth_under_the_top_layer_A": -0.86, "coordination": 5.0, "bond_A": 2.583, "bader_charge_e": 1.61}, {"what": "O vacancy", "depth_under_the_top_layer_A": -1.13, "distances_to_those_before_A": [1.78]}]}, "in the second layer": {"search": "PET-MAD relaxed 580 starts, of which 0 left the phase, and r²SCAN+rVV10 relaxed 3. Of PET-MAD's starts, 8 came from the forms that like dopants or hosts take. The others ended +0.00 and +0.23 eV from this one.", "r²SCAN+rVV10_change_in_the_bonds_far_from_them_A": 0.02, "that_change_in_each_layer_from_the_top_A": [0.21, 0.64, 0.13, 0.03, 0.02, 0.01], "solution_energy_eV_per_Ba": {"r²SCAN+rVV10": 1.443, "r²SCAN": 1.497, "PBEsol": 1.299, "LDA": 1.245, "one-shot HSE06": 1.544, "methods_agree_on_the_sign": "yes"}, "change_from_the_undoped_film_in_the_top's_vacuum_over_the_bottom's_eV": {"r²SCAN+rVV10": -0.41, "r²SCAN": -0.41, "PBEsol": -0.37, "LDA": -0.37}, "the_film's_own_edges_eV": {"r²SCAN+rVV10": {"top": {"ionisation_energy": 6.44, "electron_affinity": 2.79}, "bottom": {"ionisation_energy": 6.85, "electron_affinity": 3.2}, "gap": 3.65}, "one-shot HSE06": {"top": {"ionisation_energy": 7.19, "electron_affinity": 2.36}, "bottom": {"ionisation_energy": 7.6, "electron_affinity": 2.77}, "gap": 4.84}}, "r²SCAN+rVV10_sites": [{"what": "Ba", "depth_under_the_top_layer_A": 3.11, "coordination": 7.2, "bond_A": 2.629, "bader_charge_e": 1.55}, {"what": "O vacancy", "depth_under_the_top_layer_A": 2.98, "distances_to_those_before_A": [1.45]}]}, "in the middle": {"search": "PET-MAD relaxed 577 starts, of which 7 left the phase, and r²SCAN+rVV10 relaxed 2. Of PET-MAD's starts, 5 came from the forms that like dopants or hosts take. The others ended +0.04 eV from this one.", "r²SCAN+rVV10_change_in_the_bonds_far_from_them_A": 0.03, "that_change_in_each_layer_from_the_top_A": [0.04, 0.1, 0.61, 0.13, 0.03, 0.02], "solution_energy_eV_per_Ba": {"r²SCAN+rVV10": 1.789, "r²SCAN": 1.803, "PBEsol": 1.607, "LDA": 1.572, "one-shot HSE06": 1.814, "methods_agree_on_the_sign": "yes"}, "change_from_the_undoped_film_in_the_top's_vacuum_over_the_bottom's_eV": {"r²SCAN+rVV10": -0.25, "r²SCAN": -0.25, "PBEsol": -0.22, "LDA": -0.22}, "the_film's_own_edges_eV": {"r²SCAN+rVV10": {"top": {"ionisation_energy": 6.62, "electron_affinity": 2.91}, "bottom": {"ionisation_energy": 6.87, "electron_affinity": 3.16}, "gap": 3.71}, "one-shot HSE06": {"top": {"ionisation_energy": 7.37, "electron_affinity": 2.49}, "bottom": {"ionisation_energy": 7.62, "electron_affinity": 2.74}, "gap": 4.88}}, "r²SCAN+rVV10_sites": [{"what": "Ba", "depth_under_the_top_layer_A": 6.4, "coordination": 6.8, "bond_A": 2.595, "bader_charge_e": 1.55}, {"what": "O vacancy", "depth_under_the_top_layer_A": 6.18, "distances_to_those_before_A": [1.41]}]}}, "r²SCAN+rVV10_structure_with_the_dopants_in_the_top_layer": {"cell_A": [[6.76, 0.0, 0.0], [3.255, 6.566, 0.0], [0.0, 0.0, 32.0]], "fractional_positions": {"Ba": "0.2261 0.8268 0.7820", "O": "0.3888 0.4400 0.7807; 0.7954 0.0053 0.7794; 0.0538 0.2035 0.7706; 0.7646 0.5703 0.7634; 0.4834 0.1703 0.7259; 0.0421 0.6845 0.7232; 0.4319 0.8190 0.7134; 0.7852 0.2488 0.6940; 0.1431 0.3537 0.6794; 0.7165 0.8831 0.6706; 0.3880 0.5255 0.6582; 0.1126 0.9036 0.6475; 0.7939 0.5498 0.6317; 0.3518 0.0734 0.6254; 0.7156 0.1936 0.6137; 0.0942 0.6003 0.5918; 0.4509 0.7239 0.5800; 0.0110 0.2463 0.5745; 0.6939 0.8946 0.5602; 0.4167 0.2694 0.5470; 0.0985 0.9174 0.5323; 0.6593 0.4391 0.5261; 0.0138 0.5641 0.5144; 0.3995 0.9666 0.4934; 0.7557 0.0903 0.4814; 0.3156 0.6134 0.4753; 0.9976 0.2611 0.4611; 0.7205 0.6355 0.4474; 0.4033 0.2839 0.4337; 0.9628 0.8061 0.4273; 0.3195 0.9315 0.4154; 0.7010 0.3353 0.3941; 0.0628 0.4551 0.3826; 0.6189 0.9821 0.3762; 0.3050 0.6265 0.3628; 0.0254 0.0043 0.3488; 0.7123 0.6518 0.3346; 0.2670 0.1755 0.3277; 0.6252 0.2882 0.3156; 0.0171 0.6983 0.2960; 0.3675 0.8298 0.2849; 0.9222 0.3538 0.2788; 0.5992 0.9981 0.2547; 0.3307 0.3601 0.2457; 0.0316 0.0278 0.2347; 0.5657 0.5390 0.2316; 0.9436 0.6717 0.2180", "Zr": "0.7124 0.2919 0.7561; 0.1661 0.3846 0.7458; 0.7099 0.8420 0.7367; 0.5061 0.2167 0.6618; 0.0361 0.6625 0.6540; 0.4670 0.7672 0.6520; 0.9906 0.2124 0.6417; 0.8103 0.5841 0.5644; 0.3378 0.0298 0.5560; 0.7730 0.1320 0.5505; 0.2980 0.5803 0.5424; 0.1177 0.9503 0.4648; 0.6419 0.3974 0.4570; 0.0762 0.4996 0.4522; 0.6009 0.9464 0.4436; 0.4208 0.3172 0.3667; 0.9464 0.7659 0.3583; 0.3861 0.8612 0.3520; 0.9042 0.3174 0.3449; 0.2448 0.1334 0.2627; 0.7350 0.6832 0.2625; 0.6860 0.2410 0.2541; 0.1993 0.6842 0.2456"}}, "run_times": ["a crystal's r²SCAN+rVV10 relaxation in VASP, with steps from PET-MAD (12 atoms): 274 s on 16 vCPUs (AMD EPYC).", "a search of the faces with the learned potential PET-MAD, 2 runs (72 atoms): 107 to 313 s each on 16 vCPUs (Intel Xeon).", "a film's r²SCAN+rVV10 relaxation in VASP, with steps from PET-MAD, 7 runs (71 to 72 atoms): 894 to 1,857 s each on 16 vCPUs (AMD EPYC).", "a search of the dopants' sites with the learned potential PET-MAD, 12 runs (71 atoms): 227 to 440 s each on 32 vCPUs (AMD EPYC, Intel Xeon).", "a search of the dopants' sites with the learned potential PET-MAD, 3 runs (71 atoms): 88 to 116 s each on 8 vCPUs (AMD EPYC).", "a film's single points in VASP, in r²SCAN+rVV10, r²SCAN, PBEsol and the LDA, with Bader's charges by critic2, 4 runs (71 to 72 atoms): 1,431 to 2,449 s each on 16 vCPUs (AMD EPYC, Intel Xeon).", "a film's one-shot HSE06 single point in VASP, after one in r²SCAN+rVV10, 4 runs (71 to 72 atoms): 1,086 to 2,119 s each on 32 vCPUs (AMD EPYC, Intel Xeon).", "a crystal's single points in VASP, in r²SCAN+rVV10, r²SCAN, PBEsol and the LDA, with Bader's charges by critic2, 2 runs (2 to 12 atoms): 71 to 253 s each on 8 vCPUs (AMD EPYC).", "a crystal's one-shot HSE06 single point in VASP, after one in r²SCAN+rVV10, 3 runs (2 to 12 atoms): 39 to 276 s each on 8 vCPUs (AMD EPYC).", "a crystal's r²SCAN+rVV10 relaxation in VASP, with steps from PET-MAD (2 atoms): 98 s on 8 vCPUs (AMD EPYC).", "a crystal's single points in VASP, in r²SCAN+rVV10, r²SCAN, PBEsol and the LDA, with Bader's charges by critic2 (12 atoms): 179 s on 16 vCPUs (AMD EPYC)."]}